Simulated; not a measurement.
{"formula": "ZnCo2F6", "space_group": "P-31m", "property": "altermagnetism and spin splitting", "method": {"name": "r²SCAN+U (U = 2.3 eV on Co)", "program": "dft", "known_error": "Its classing of a given order agreed with a second analysis for all 137 antiferromagnets in our tests, so it is as sure as the calculated order and structure."}, "notes": ["The remaining notes are on the crystal's structure and ground state.", "In our tests on five chlorides and bromides, the gap in r²SCAN with a U was up to 1.5 eV too narrow. We have tested no fluoride, whose gap may be several eV too narrow.", "r²SCAN+U can choose the wrong magnetic order, or give one to a crystal that really has none."], "structure": {"cell": {"a": 5.189, "c": 4.392}, "sites": [["Zn", "1a", 0, 0, 0], ["Co", "2d", "1/3", "2/3", 0.5], ["F", "6k", 0.3304, 0, 0.2562]], "relaxed_in": "r²SCAN+U (U = 2.3 eV on Co)", "starting_structure": "a calculated one from the Alexandria database"}, "values": {"is_altermagnet": false, "largest_spin_moment_within_a_sphere_μB": 2.65}, "ground_state": {"method": "r²SCAN+U", "program": "dft", "energy_above_hull_meV_per_atom": 34, "magnetic_order": "antiferromagnetic"}, "notes_on_the_results": {"notes": ["In the calculated order, spins are parallel out to 3.00 Å, and opposed in all of the Co–Co pairs at 4.39 Å and in none at 5.19 Å. The real crystal's pattern can be another.", "It isn't an altermagnet, since a translation takes one spin's atoms to the other's, which makes the two spins' bands the same at every k-point. None of the orders that were searched is one."]}}